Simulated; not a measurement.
{"formula": "HgBeTe2", "space_group": "I-42d", "property": "point defect", "of": {"defect": "interstitial Te"}, "method": {"name": "HSE06 supercell at one k-point, with the atoms held where r²SCAN+rVV10 left them after a search in PBEsol, and corrected for its size", "program": "VASP 6.6.1, with our DFT code for the band gap and the permittivities, and pydefect 0.10.1 for the correction", "known_error": "This sort of defect wasn't checked systematically, but donors' levels deeper than 0.1 eV were 0.3 eV from measured ones on average, and anion vacancies' 0.5 eV."}, "notes": ["Charges from +2 to −2 were calculated, in a supercell of 48 atoms whose images lie 11.3 Å apart. There, at one mean-value k-point, away from Γ, VASP relaxed 18 defect structures with PBEsol, and then, with r²SCAN+rVV10, the best at each charge that the defect held. A relaxation stops, often at its first step in the second functional, once it is predicted to gain under 4 meV more in the first or 8 meV in the second, and that gain is counted. One that runs out of steps may have up to 50 meV left. The size correction (after Kumagai and Oba) uses a static permittivity of 14.5 to 15.0 by axis.", "Each charge's spin was chosen at a k-point that splits degenerate levels, and in PBEsol unless another came close there, so a higher one may be the true one. Only its likeliest places were calculated, so a lower one may have been missed. Only the nearest neighbours are listed, so longer bonds may be left out.", "The remaining notes are on the crystal's structure and ground state.", "The gap in r²SCAN+rVV10 is typically 20 to 30% too narrow, by our tests.", "With spin–orbit coupling a gap in r²SCAN+rVV10 is usually too narrow, so it needn't be nearer the real one than the gap without."], "caution": "Some of these results are doubtful; see the notes after them.", "values": {"host_band_gap_eV": 1.91, "stable_charges": [2, 1, 0, -2], "transition_levels": [{"charges": "+2/+1", "above_valence_band_eV": 0.27, "below_conduction_band_eV": 1.64}, {"charges": "+1/0", "above_valence_band_eV": 0.51, "below_conduction_band_eV": 1.4}, {"charges": "0/-2", "above_valence_band_eV": 1.8, "below_conduction_band_eV": 0.1}]}, "structure": {"cell": {"a": 6.127, "c": 11.804}, "sites": [["Hg", "4a", 0, 0, 0], ["Be", "4b", 0, 0, 0.5], ["Te", "8d", 0.3021, 0.25, 0.125]], "relaxed_in": "r²SCAN+rVV10", "starting_structure": "a calculated one from the Alexandria database"}, "ground_state": {"method": "r²SCAN+rVV10", "program": "our DFT code", "energy_above_hull_meV_per_atom": 13, "magnetic_order": "none"}, "notes_on_the_results": {"notes": ["VASP then ran HSE06 on five of the defect's structures and on the perfect cell, with the atoms held. Those are the states that were stable in r²SCAN or might become so, and the hybrid hasn't tested any other charge. The valence-band top is the perfect cell's highest level, moved by r²SCAN's step from its k-point to the true top, and the gap of 1.9 eV is HSE06's by our DFT code. These values leave out spin–orbit coupling, which narrows the ground state's gap by 0.27 eV.", "As the Fermi level rises through the gap, the defect's charge goes from +2 to +1, then 0, then −2. (+2/+1) lies 0.27 eV above the valence-band top and 1.64 eV below the conduction-band bottom. (+1/0) lies 0.51 eV above the valence-band top and 1.40 eV below the conduction-band bottom. (0/−2) lies 1.80 eV above the valence-band top and 0.10 eV below the conduction-band bottom. It takes more than one electron at once (negative U), and there the charge −1 lies 0.18 eV higher.", "Counting from the valence-band top, the study from r²SCAN+rVV10's energies, in the same gap, has (+2/+1) at 0.24 eV; (+1/0) at 0.53 eV; (0/−2) at 1.69 eV.", "At a charge of −2, it has 1 Hg at 2.77 Å and 2 Te at 2.86 to 2.89 Å, and one Hg atom has moved 1.7 Å away from it. At a charge of 0, it has 1 Hg at 2.69 Å and 2 Te at 2.84 to 2.89 Å, and one Hg atom has moved 1.1 Å away from it. At a charge of +1, with one unpaired electron and 40% of the atoms' spin on one Te, it has 2 Hg at 2.78 to 3.37 Å, 3 Te at 2.86 to 3.32 Å and 1 Be at 3.24 Å, and one Hg atom has moved 1.1 Å away from it. At a charge of +2, it has 3 Te at 2.87 to 2.93 Å, 2 Hg at 3.01 to 3.25 Å and 1 Be at 3.06 Å, and one Hg atom has moved 1.1 Å away from it.", "That near the valence-band top, and at so high a charge, (+2/+1) may not lie in the gap at all, given the error of the correction for the cell's size. That near the conduction-band bottom, and at so high a charge, (0/−2) may not lie in the gap at all, given the error of the correction for the cell's size."]}, "run_times": {"this_property": ["Our DFT code, r²SCAN single point, 2 runs (8 atoms): 9 s (75 k-points) and 15 s (200 k-points) on 4 vCPUs (AMD EPYC).", "Our DFT code, r²SCAN single point with band energies, 3 runs (8 atoms): from 8 s (5×5×5 k-mesh, bands at 4 k-points) to 14 s (75 k-points, bands at 19 k-points) on 4 vCPUs (AMD EPYC), summing to 36 s.", "Our DFT code, HSE06 single point with band energies (8 atoms, 75 k-points, bands at 3 k-points): 49 s on 16 vCPUs (AMD EPYC).", "Our DFT code, r²SCAN DFPT Γ-point phonons, permittivity and Born charges with their ground state (8 atoms, 5×5×5 k-mesh, 7×7×7 k-mesh for the density and further k-points of its own for the field's response): 84 s on 16 vCPUs (AMD EPYC).", "pydefect, finite-size charge corrections, 21 runs: 2 to 3 s each on 4 vCPUs, summing to 44 s.", "Its runs, timed or not, include those on the perfect crystal, and the semilocal search for the defect's structures."]}}